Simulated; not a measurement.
{"formula": "CsRb2Ba2Br7", "space_group": "Imm2", "property": "refractive index and optical absorption", "method": {"name": "r²SCAN+rVV10 by independent particles, moved to HSE06's gap, without excitons, local fields, phonons or spin–orbit coupling", "program": "dft", "known_error": "In our tests on 54 crystals with direct gaps over 1.2 eV, it missed the refractive index measured below the gap by 3% on average, while Abbe numbers were about a quarter too high, and absorption near the edge was often only half the measured."}, "notes": ["The onsets rest on HSE06's gap, which is too narrow in such halides, and leave out excitons, which lower a real edge and so take back part of that error. In our tests on five, that gap lay from 1.5 eV under the measured edge of absorption to 0.3 above it.", "The remaining notes are on the crystal's structure and ground state.", "The gap of a halide in r²SCAN+rVV10 is typically 25 to 35% too narrow, by our tests."], "caution": "Some of these results are doubtful; see the notes after them.", "values": {"refractive_index_at_long_wavelengths": 1.62, "electronic_permittivity": 2.64, "refractive_index_at_589_nm": 1.65, "birefringence_at_long_wavelengths": 0.005, "birefringence_at_589_nm": 0.006, "abbe_number": 34, "onset_of_direct_absorption_at_1_per_μm_eV": 5.53, "onset_above_band_gap_eV": 0.21, "onset_of_direct_absorption_at_10_per_μm_eV": 6.25, "direct_absorption_at_589_nm_per_μm": 0, "efficiency_of_an_ideal_solar_cell_0.5_μm_thick_by_direct_absorption_percent": 0.0}, "structure": {"cell": {"a": 6.528, "b": 26.142, "c": 6.42}, "sites": [["Cs", "2a", 0, 0, 0], ["Rb", "4d", 0, 0.2405, 0.4082], ["Ba", "4d", 0, 0.3862, 0.9188], ["Br", "2b", 0, 0.5, 0.7723], ["Br", "4d", 0, 0.1045, 0.4204], ["Br", "4d", 0, 0.265, 0.908], ["Br", "4d", 0, 0.3751, 0.4145]], "relaxed_in": "r²SCAN+rVV10", "starting_structure": "a calculated one from the Alexandria database"}, "ground_state": {"method": "r²SCAN+rVV10", "program": "dft", "energy_above_hull_meV_per_atom": 115, "magnetic_order": "none"}, "notes_on_the_results": {"notes": ["Every transition is moved up by 0.65 eV, which makes the least direct gap 5.49 eV, as in HSE06. The band gap in HSE06 is 5.32 eV, and without phonons nothing is absorbed between the two.", "The transition across r²SCAN+rVV10's least direct gap, at Γ, is allowed: its Kane energy 2|p|²/m is 3.11 eV, as a mean over polarisations (3.0 along a, 4.1 along b and 2.3 along c). That is summed over the 4 transitions within about 0.03 eV of the lowest.", "The polarisations' onsets lie close together: their spread, from where one reaches 1 per μm to where all do, is 0.04 eV.", "Up to 12 eV, the mean ε₂, smoothed by 0.1 eV, has peaks of 3.3 at 7.0 eV and 3.3 at 8.2 eV.", "Spin–orbit coupling, which is left out, narrows the band gap by 0.06 eV, and may move the onsets by as much.", "The remaining notes are on the crystal's structure and ground state.", "The crystal's relaxation moved far from the starting structure."]}, "run_times": {"this_property": ["HSE06 single point with band energies (12 atoms, 9 k-points, bands at 5 k-points): 19 s on 16 vCPUs (Intel Xeon).", "r²SCAN+rVV10 single point with independent-particle optics (12 atoms, 36 k-points, 18-point k-mesh for the optics, 148 bands, k·p interpolation between the k-points): 77 s on 4 vCPUs (Intel Xeon).", "r²SCAN+rVV10 single point with independent-particle optics (12 atoms, 36 k-points, 1 k-point for the optics, 57 empty bands): 86 s on 4 vCPUs (Intel Xeon).", "Together these used 16 vCPU-minutes."]}}